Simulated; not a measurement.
{"formula": "NaSbTeO6", "space_group": "P-31c", "property": "band gap", "method": {"name": "HSE06, without phonons or spin–orbit coupling, but for the values that name the coupling", "program": "dft", "known_error": "In our tests on crystals other than halides to which it gave 4 to 6 eV, HSE06 missed 14 measured band gaps by 0.4 eV on average, nearly always too narrow, and 28 edges of absorption by as much, either way."}, "notes": ["HSE06's band edges were sought on its k-mesh, at points where the ground state's bands lie at or near their edges, and where its own levels pointed to a narrower gap. So a place that symmetry doesn't fix is usually taken from those bands, and is only rough.", "The change that spin–orbit coupling makes to the gap is from HSE06 made self-consistent with it.", "Coordinates of k are in the reciprocal axes of the conventional cell."], "values": {"band_gap_eV": 4.41, "gap_type": "indirect", "valence_top_at": "near k = (0.66, −0.33, 0.48)", "conduction_bottom_at": "Γ", "least_direct_gap_eV": 4.64, "least_direct_gap_at": "Γ", "band_gap_with_spin_orbit_eV": 4.42, "least_direct_gap_with_spin_orbit_eV": 4.64}, "structure": {"cell": {"a": 5.219, "c": 10.25}, "sites": [["Na", "2b", 0, 0, 0], ["Sb", "2c", "1/3", "2/3", 0.25], ["Te", "2d", "2/3", "1/3", 0.25], ["O", "12i", 0.0085, 0.3787, 0.6443]], "relaxed_in": "r²SCAN", "starting_structure": "a calculated one from the Alexandria database"}, "ground_state": {"method": "r²SCAN", "program": "dft", "energy_above_hull_meV_per_atom": 0, "band_gap_eV": 3.28, "band_gap_with_spin_orbit_eV": 3.29, "magnetic_order": "none"}, "run_times": {"this_property": ["HSE06 single point with band energies (18 atoms, 32 k-points, bands at 1 k-point): 14 s on 16 vCPUs (AMD EPYC).", "HSE06+SOC single point with band energies (18 atoms, 32 k-points, bands at 1 k-point): 66 s on 32 vCPUs (AMD EPYC).", "Together these used 39 vCPU-minutes."]}}